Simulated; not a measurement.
{"subject": "Segregation of Si in place of Mo to the coincidence interface of tetragonal MoSi2(110) with Si-terminated 3C-SiC(111)", "series": ["Guests in place of Mo at the coincidence interface of tetragonal MoSi2(110) with Si-terminated 3C-SiC(111), in which the guest changes", "Si in place of Mo at the interfaces of MoSi2 (C11b), in which the other material or the faces that meet changes"], "method": "Plane-wave PAW r²SCAN, at a cutoff of 450 eV, with no spin–orbit coupling, zero-point energy or entropy. The periodic cell has 144 sites and one guest for every 0.71 nm² of the interface, 9.0 Å from its images. Its size is fixed, and its second interface, whose atoms are held, is 13.5 Å away across the MoSi2. The learned potential PET-MAD proposed forms at the interface from 41 starts. r²SCAN relaxed 7 of those forms, mostly the likeliest to be lowest. The perfect crystal, in a cell of 81 sites, was searched likewise. A guest beside a vacancy wasn't tried, and a large one may lie lower there. Nor was it tried on the sites of the SiC or inside that, where it may lie lower. Relaxations ran to 0.015 eV/Å, looser than the program's default, on 6 k-points with a Gaussian smearing of 0.25 eV. Each energy is a single point on 35 k-points, at a smearing of 0.15 eV, with a search for lower electronic states, extrapolated to no smearing. In those the program solves a few k-points and interpolates to the rest, which isn't its default, and the search's trials take a coarser mesh. The other cells' meshes are about as dense. The other methods are such single points on r²SCAN's lowest structures, scaled to their own volume of MoSi2: PBEsol (390 eV, lengths × 0.9978) and RPBE (390 eV, lengths × 1.0101). Neighbours are an element's atoms up to 1.25 times as far as its nearest. A Bader charge is left out where the program warned that the basins are ill-defined. A segregation energy is a form's energy less that of the guest's lowest form in the perfect crystal, so a negative one means that the interface binds it. The perfect crystal's lowest form was also relaxed in r²SCAN in a cell of 432 sites. That changes its lowest energy by -0.42 eV in r²SCAN, -0.34 eV in PBEsol and -0.31 eV in RPBE, and the segregation energies count from there. Whether the guest would dissolve or precipitate isn't tested.", "known_errors": "In our tests on 6 cases at interfaces, twice the area moved the lowest segregation energy by 0.04 eV on average (8% of the mean size, and at most 0.11 eV), and the change in the work of separation by 0.07 eV on average (8% of the mean size, and at most 0.18 eV). Harder searches on other potentials found a form over 0.05 eV lower, in the bulk or at the interface, in none of 20 random cases, and on the faces in 4 of 20. None of those tests had a compound wire or SiO2. In MoSi2 and WSi2 a defect's energy can converge slowly with the cell's size. So a weak binding's sign may differ at a lower coverage. ", "lab_check": "Too few measurements could be compared to pass or fail our segregation energies at interfaces. Against the only one, a loosely measured enthalpy at Al's interface with Al₂O₃, r²SCAN bound the guest too weakly, by 57% of the measured size.", "clean_interface": {"method": "r²SCAN", "surface_cells_of_wire_and_partner": [4, 9], "angle_between_their_shortest_lattice_vectors_deg": 0.1, "wire_strain_percent": 0, "partner_principal_strains_percent": [-2.0, -2.3], "wire_thickness_A": 13.5, "partner_thickness_A": 10.5, "wire_atoms_in_a_full_layer": 12, "wire_atoms_added_at_the_interface": 0, "wires_outer_layers": [{"atoms": 12, "spacing_from_the_partners_first_layer_A": 2.42}], "pairs_across_the_interface": {"Mo-C": {"shortest_A": 3.04}, "Mo-Si": {"shortest_A": 2.52, "within_3.18_A": {"pairs_per_nm2": 9.9, "mean_A": 2.78}}, "Si-C": {"shortest_A": 3.09}, "Si-Si": {"shortest_A": 2.34, "within_2.66_A": {"pairs_per_nm2": 2.8, "mean_A": 2.4}}}, "work_of_separation_J_m2": 3.28, "work_of_parting_one_layer_within_the_wire_J_m2": 4.05, "found_by": "learned potentials' searches over translations and the number of the wire's formula units, with the lowest forms relaxed in r²SCAN. The orientation and termination were chosen, and the interface was kept sharp."}, "in_the_perfect_crystal": [{"form": "in place of Mo", "r²SCAN": {"site_without_the_guest": {"neighbours": "10 Si at a mean 2.60 Å and 4 Mo at a mean 3.20 Å", "Voronoi_volume_A3": 13.3}, "guest_off_that_site_A": 0.4, "guest_to_neighbours_A": {"Si": [2.43, 2.43, 2.64, 2.64, 2.68, 2.68, 2.68, 2.69, 2.97, 2.97], "Mo": [2.92, 2.92, 3.54, 3.54]}, "guest_Voronoi_volume_A3": 13.9, "largest_move_of_the_host_A": 0.17, "guest_Bader_charge_e": 0.02}}], "at_the_interface": [{"form": "in place of Mo, 1.1 Å from the plane (the roomiest site)", "such_places_per_nm2": 1.41, "r²SCAN": {"site_without_the_guest": {"neighbours": "11 Si at a mean 2.73 Å, 1 C at a mean 3.04 Å and 2 Mo at a mean 3.26 Å", "Voronoi_volume_A3": 14.5}, "guest_off_that_site_A": 0.52, "guest_to_neighbours_A": {"Si": [2.44, 2.44, 2.64, 2.72, 2.75, 2.76, 2.76, 2.95], "Mo": [2.84, 2.95]}, "guest_Voronoi_volume_A3": 15.4, "largest_move_of_the_host_A": 0.26, "guest_Bader_charge_e": -0.26, "segregation_energy_eV": -3.36}}, {"form": "in place of Mo, 1.2 Å from the plane", "such_places_per_nm2": 1.41, "r²SCAN": {"site_without_the_guest": {"neighbours": "10 Si at a mean 2.64 Å, 2 Mo at a mean 3.16 Å and 4 C at a mean 3.79 Å", "Voronoi_volume_A3": 13.9}, "guest_to_neighbours_A": {"Si": [2.49, 2.58, 2.63, 2.64, 2.71, 2.79, 2.81, 2.87, 2.91], "Mo": [2.86, 3.07]}, "guest_Voronoi_volume_A3": 15.3, "largest_move_of_the_host_A": 0.27, "guest_Bader_charge_e": -0.19, "segregation_energy_eV": -2.76}}, {"form": "in place of Mo, 1.3 Å from the plane", "such_places_per_nm2": 1.41, "r²SCAN": {"site_without_the_guest": {"neighbours": "10 Si at a mean 2.64 Å, 2 Mo at a mean 3.17 Å and 3 C at a mean 3.68 Å", "Voronoi_volume_A3": 13.8}, "guest_to_neighbours_A": {"Si": [2.52, 2.53, 2.58, 2.59, 2.64, 2.65, 2.79, 2.9, 2.94], "Mo": [2.82, 3.22], "C": [3.42, 3.86, 4.11]}, "guest_Voronoi_volume_A3": 14.9, "largest_move_of_the_host_A": 0.2, "guest_Bader_charge_e": -0.19, "segregation_energy_eV": -2.69}}, {"form": "in place of Mo, 1.4 Å from the plane", "such_places_per_nm2": 1.41, "r²SCAN": {"site_without_the_guest": {"neighbours": "9 Si at a mean 2.55 Å and 2 Mo at a mean 3.09 Å", "Voronoi_volume_A3": 13.2}, "guest_to_neighbours_A": {"Si": [2.54, 2.6, 2.61, 2.62, 2.65, 2.65, 2.67, 2.8, 3.05], "Mo": [2.87, 3.37], "C": [3.5, 3.5, 3.75, 4.33]}, "guest_Voronoi_volume_A3": 15.1, "largest_move_of_the_host_A": 0.44, "guest_Bader_charge_e": -0.22, "segregation_energy_eV": -2.14}}, {"form": "in place of Mo, 2.8 Å from the plane", "such_places_per_nm2": 1.41, "r²SCAN": {"site_without_the_guest": {"neighbours": "10 Si at a mean 2.62 Å and 4 Mo at a mean 3.23 Å", "Voronoi_volume_A3": 13.6}, "guest_off_that_site_A": 0.6, "guest_to_neighbours_A": {"Si": [2.42, 2.44, 2.71, 2.71, 2.71, 2.71, 2.73, 2.74], "Mo": [2.67, 2.68]}, "guest_Voronoi_volume_A3": 14.3, "largest_move_of_the_host_A": 0.32, "segregation_energy_eV": -1.61}}, {"form": "in place of Mo, 3.5 Å from the plane", "such_places_per_nm2": 1.41, "r²SCAN": {"site_without_the_guest": {"neighbours": "10 Si at a mean 2.61 Å and 4 Mo at a mean 3.20 Å", "Voronoi_volume_A3": 13.3}, "guest_to_neighbours_A": {"Si": [2.54, 2.54, 2.64, 2.65, 2.66, 2.68, 2.7, 2.72, 2.84, 3.12], "Mo": [2.97, 2.98, 3.32, 3.43]}, "guest_Voronoi_volume_A3": 14.4, "largest_move_of_the_host_A": 0.32, "segregation_energy_eV": -1.44}}, {"form": "in place of Mo, 3.5 Å from the plane (the tightest site)", "such_places_per_nm2": 1.41, "r²SCAN": {"site_without_the_guest": {"neighbours": "10 Si at a mean 2.60 Å and 4 Mo at a mean 3.16 Å", "Voronoi_volume_A3": 13.1}, "guest_off_that_site_A": 0.45, "guest_to_neighbours_A": {"Si": [2.5, 2.51, 2.67, 2.68, 2.68, 2.7, 2.7, 2.7, 2.96, 2.98], "Mo": [2.73, 2.83]}, "guest_Voronoi_volume_A3": 14.1, "largest_move_of_the_host_A": 0.36, "guest_Bader_charge_e": -0.04, "segregation_energy_eV": -1.34}}], "lowest_form": {"segregation_energy_eV": {"r²SCAN": -3.36, "PBEsol": -2.93, "RPBE": -3.02}, "agreement": "The methods agree on the sign. In r²SCAN, PBEsol and RPBE the interface binds the guest. They span 0.43 eV, or 13% of the largest."}, "cohesion": {"method": "The cell is parted between its two materials by 13 Å of vacuum, with a dipole correction, and relaxed. The change in the work of separation is the guest's energy on the faces less that in its lowest form at the interface (Rice and Wang's measure), so a positive one strengthens it and a negative one embrittles it. This is ideal brittle parting, with no plasticity, and it matters only as far as the guest gathers there. r²SCAN relaxed 1 of the potential's forms on the faces. The two materials stay joined at the cell's second interface.", "lab_check": "This sort missed its lab check, of the sign of a guest's effect on adhesion. With the guest in the lowest form that counted on either face, r²SCAN (in some cases r²SCAN+rVV10) had the right sign in 12 of 13 cases where it lowers a measured adhesion, and in 6 of 11 where it raises one (3 of 11 before we found values on oxides' faces unsound, and stopped counting them). With the guest kept on the wire's face those were 9 of 13 and 9 of 11. Most of the measurements are loose, and a bare face can be far more reactive than a real one.", "doubts": ["Some of these results are doubtful; see the notes after them."], "with_the_guest_on_the_face_of_the_wire": {"form": "in place of Mo, 0.2 Å beneath the outermost plane of the face of MoSi2", "r²SCAN": {"site_without_the_guest": {"neighbours": "8 Si at a mean 2.59 Å and 2 Mo at a mean 3.15 Å"}, "guest_to_neighbours_A": {"Si": [2.5, 2.5, 2.71, 2.71, 2.74, 2.74, 2.74, 2.75], "Mo": [2.97, 2.97]}, "largest_move_of_the_host_A": 0.15, "guest_Bader_charge_e": -0.23, "change_in_work_function_eV": 0.24, "segregation_energy_eV": -4.32}, "change_in_work_of_separation_eV_per_guest": {"r²SCAN": -0.96, "PBEsol": -1.18, "RPBE": -0.94}, "at_this_coverage": {"r²SCAN": {"J_m2": -0.22, "percent_of_the_clean_work": -6.6}}, "agreement": "The methods agree on the sign. In r²SCAN, PBEsol and RPBE it lowers the work of this parting, which may not be the easiest. They span 0.24 eV, or 20% of the largest."}, "with_the_guest_on_the_face_of_the_other_material": "No form there counted, so there's no value, though that parting may be the easier one.", "notes_on_the_results": {"doubts": ["In r²SCAN, PBEsol and RPBE, on the faces, the cell without the guest is magnetic, and the guest can change its moments."]}}, "structure": {"about": "The lowest form at the interface, relaxed in r²SCAN, in Å, from the guest outwards. The interface is normal to z.", "cell": [[9.035, 0.0, 0.0], [4.496, 7.837, 0.0], [-0.496, 0.055, 24.047]], "atoms": "Si 0.00 0.00 0.00; Si -1.17 -0.56 -2.06; Si 1.15 0.78 -2.01; Si 0.02 -2.59 0.51; Si -2.39 -1.26 0.33; Si 2.40 -1.30 0.37; Si 2.29 1.40 0.65; Si -2.30 1.43 0.56; Mo 1.09 -1.82 -1.88; Mo -1.11 2.03 -1.82; Si -0.04 2.90 0.54; Si 1.52 0.69 2.85; Si -1.57 0.69 2.83; C -0.03 -0.22 3.36; Si -0.02 -2.01 2.85; Si -1.13 -3.17 -1.88; Si 3.37 -0.53 -1.94; Si -3.40 0.78 -1.91; Si 1.13 3.37 -1.86; Mo -0.01 0.14 -4.16; Si -0.05 3.15 2.88; Mo -3.38 -1.84 -1.95; Mo 3.35 2.06 -1.93; Mo 2.22 -3.82 0.29; Mo -2.23 -3.82 0.29; Mo 4.51 0.12 0.19; C 1.47 2.38 3.55; Si 2.91 -2.02 2.81; C -1.56 2.37 3.56; C 2.97 -0.28 3.45; Si -3.01 -2.03 2.80; C -3.04 -0.28 3.43; C -1.52 -2.86 3.50; C 1.46 -2.87 3.53; Si 0.00 -2.48 -4.18; Si 2.24 -1.18 -4.19; Si -2.29 -1.19 -4.22; Si -2.27 1.45 -4.17; Si -0.03 2.74 -4.15; Si 2.26 1.46 -4.21; Si -4.52 -2.50 0.24; Si 2.92 3.25 2.78; Si 4.50 2.71 0.25; Si 4.47 0.56 2.71; Si -0.03 -0.26 5.33; Mo 2.25 -3.79 -4.13; Si 1.46 2.34 5.39; Mo -2.26 -3.78 -4.16; C 4.48 2.35 3.36; Si -1.56 2.34 5.40; Si 2.97 -0.28 5.33; Mo 4.50 0.13 -4.17; Si -3.04 -0.28 5.33; C -0.05 1.46 6.02; C 1.47 -1.14 5.97; C -1.53 -1.14 5.98; Si -1.53 -2.88 5.37; Si 1.47 -2.89 5.39; C -4.56 -2.88 3.38; Si -1.13 -0.49 -6.46; Si 1.10 0.80 -6.45; Si -4.52 -2.48 -4.19; Si 4.48 2.74 -4.16; Mo 1.12 -1.80 -6.40; Si -5.65 -3.16 -1.93; C 2.98 1.45 5.96; Mo -1.15 2.12 -6.38; Si 5.64 3.39 -1.90; C -3.06 1.46 5.99; C -0.03 -3.78 5.99; Si -1.15 -3.11 -6.43; Si 3.38 -0.49 -6.45; Si 4.48 2.33 5.30; Si -3.43 0.80 -6.44; Si 1.12 3.44 -6.44; Si 6.04 3.26 2.79; Mo -3.41 -1.80 -6.42; Mo 3.37 2.11 -6.41; C -4.56 -1.15 5.95; Si -4.56 -2.89 5.33; C -3.05 -3.75 5.98; Si -0.06 1.44 7.90; Si 1.47 -1.16 7.86; Si -1.53 -1.16 7.87; Si 2.97 1.44 7.84; Si -3.06 1.44 7.90; C 1.46 0.58 8.49; Mo -0.02 0.18 -8.64; C -1.55 0.55 8.56; Si -0.03 -3.79 7.87; C -0.02 -2.04 8.49; Si -2.28 1.49 -8.64; Si -2.30 -1.16 -8.70; Si -0.03 2.79 -8.64; Si 0.01 -2.42 -8.75; Si 2.22 -1.13 -8.76; C -0.04 3.18 8.54; Si -5.67 -3.11 -6.44; Si 2.25 1.49 -8.73; Si -4.55 -1.17 7.84; Si 5.63 3.43 -6.44; C -3.05 -2.04 8.45; C 2.98 -2.05 8.49; Si -3.05 -3.78 7.86; C -6.05 -3.76 6.01; C 2.95 3.18 8.45; C 4.47 0.56 8.49; Mo 2.25 -3.73 -8.64; Mo -2.26 -3.74 -8.64; Mo 4.49 0.18 -8.67; Si -4.53 -2.41 -8.73; Si 4.45 2.80 -8.69; Si 1.48 0.56 10.37; Si 0.00 -2.05 10.38; Si -1.56 0.54 10.49; Si -6.05 -3.79 7.90; C 5.96 3.18 8.55; Si -0.05 3.16 10.46; Si -1.19 -0.45 -10.85; Si -3.05 -2.07 10.32; Si 3.00 -2.06 10.36; Mo -1.15 2.18 -10.76; Si 1.05 0.85 -11.00; Mo 1.11 -1.75 -10.91; C 0.00 -0.32 11.11; Si 2.95 3.15 10.32; Si 4.46 0.54 10.37; C 2.96 -0.33 10.94; C -1.53 -2.93 10.87; C 1.50 2.30 11.04; C -1.56 2.28 11.04; Si -3.39 0.88 -10.87; Si 1.11 3.48 -10.83; C -3.10 -0.38 11.05; C 1.50 -2.91 11.11; Mo -3.40 -1.77 -10.95; Mo 3.35 2.19 -10.95; Si 3.39 -0.43 -11.22; Si -1.11 -3.04 -11.29; C 4.40 2.27 11.05; C -4.52 -2.90 11.04; Si 5.97 3.15 10.48; Si 5.58 3.44 -10.85; Si -5.70 -3.09 -11.00"}, "run_times": ["relaxations with the learned potential PET-MAD, which propose the guest's sites, 3 runs (81 to 144 atoms): 37 to 341 s each on 16 vCPUs (AMD EPYC, Intel Xeon).", "r²SCAN relaxation, 15 runs (81 to 144 atoms): 62 to 875 s each on 8 vCPUs (AMD EPYC, Intel Xeon).", "r²SCAN single point, with a search for lower electronic states, in the DFT code, 4 runs (81 atoms): 231 to 327 s each on 8 vCPUs (AMD EPYC).", "PBEsol stresses of the perfect crystal, for its lattice, in the DFT code (3 atoms): 20 s on 16 vCPUs (AMD EPYC).", "PBEsol single point, with a search for lower electronic states, in the DFT code, 4 runs (81 atoms): 78 to 183 s each on 8 vCPUs (AMD EPYC, Intel Xeon).", "RPBE stresses of the perfect crystal, for its lattice, in the DFT code (3 atoms): 19 s on 16 vCPUs (AMD EPYC).", "RPBE single point, with a search for lower electronic states, in the DFT code, 4 runs (81 atoms): 99 to 182 s each on 8 vCPUs (AMD EPYC).", "r²SCAN single point, with a search for lower electronic states, in the DFT code, 8 runs (144 atoms): 284 to 383 s each on 16 vCPUs (AMD EPYC).", "PBEsol single point, with a search for lower electronic states, in the DFT code, 2 runs (144 atoms): 175 to 190 s each on 16 vCPUs (AMD EPYC).", "RPBE single point, with a search for lower electronic states, in the DFT code, 2 runs (144 atoms): 139 to 171 s each on 16 vCPUs (AMD EPYC).", "r²SCAN single point, with a search for lower electronic states, in the DFT code, 2 runs (144 atoms): 49 to 88 s each on one H200.", "PBEsol single point, with a search for lower electronic states, in the DFT code, 2 runs (144 atoms): 41 to 44 s each on one H200.", "RPBE single point, with a search for lower electronic states, in the DFT code, 2 runs (144 atoms): 47 to 50 s each on one H200.", "rev-vdW-DF2 stresses of the perfect crystal, for its lattice, in the DFT code (3 atoms): 36 s on 16 vCPUs (Intel Xeon).", "rev-vdW-DF2 single point, with a search for lower electronic states, in the DFT code, 2 runs (81 atoms): 112 to 207 s each on 8 vCPUs (AMD EPYC, Intel Xeon).", "r²SCAN relaxation (432 atoms): 30 s on one H100.", "r²SCAN single point, with a search for lower electronic states, in the DFT code, 2 runs (432 atoms): 45 to 69 s each on one H100.", "PBEsol single point, with a search for lower electronic states, in the DFT code, 2 runs (432 atoms): 21 to 35 s each on one H100.", "RPBE single point, with a search for lower electronic states, in the DFT code, 2 runs (432 atoms): 20 to 32 s each on one H100.", "rev-vdW-DF2 single point, with a search for lower electronic states, in the DFT code, 2 runs (432 atoms): 21 to 34 s each on one H100."]}